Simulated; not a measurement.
{"formula": "CuInO2", "space_group": "R-3m", "property": "point defect", "of": {"defect": "Mg on Cu's site"}, "method": {"name": "HSE06 supercell at one k-point, with the atoms held where r²SCAN left them after a search in PBEsol, and corrected for its size", "program": "VASP 6.6.1, with our DFT code for the band gap and the permittivities, and pydefect 0.10.1 for the correction", "known_error": "Twenty donors' levels were 0.13 eV from measured ones on average, but the eight deeper than 0.1 eV were 0.3 off and the worst 1.2."}, "notes": ["Charges from +1 to −1 were calculated, in a supercell of 64 atoms whose images lie 9.6 Å apart. There, at one mean-value k-point, away from Γ, VASP relaxed six defect structures with PBEsol, and then, with r²SCAN, the best at each charge that the defect held. A relaxation stops, often at its first step in the second functional, once it is predicted to gain under 4 meV more in the first or 8 meV in the second, and that gain is counted. One that runs out of steps may have up to 50 meV left. The size correction (after Kumagai and Oba) uses a static permittivity of 6.7 to 9.0 by axis.", "Only the nearest neighbours are listed, so longer bonds may be left out.", "A shallow level's depth isn't the hybrid's own, since the model takes its mass and permittivity from the study in r²SCAN.", "The remaining notes are on the crystal's structure and ground state.", "r²SCAN binds monovalent Cu in oxides too weakly against divalent Cu and the metal, by about 0.1 eV for each Cu atom in our test against measurement. So it makes Cu₂O unstable against CuO and Cu, though the real one is stable.", "r²SCAN puts Cu's and Ag's filled d levels too high, so such a compound's gap is typically 0.8 to 1.5 eV too narrow, and can close."], "caution": "Some of these results are doubtful; see the notes after them.", "values": {"host_band_gap_eV": 1.69, "stable_charges": [1, 0], "transition_levels": [{"charges": "+1/0", "above_valence_band_eV": 1.59, "below_conduction_band_eV": 0.1, "kind": "shallow donor"}]}, "structure": {"cell": {"a": 3.307, "c": 17.318}, "sites": [["Cu", "3a", 0, 0, 0], ["In", "3b", 0, 0, 0.5], ["O", "6c", 0, 0, 0.1056]], "relaxed_in": "r²SCAN", "starting_structure": "a measured one from the Crystallography Open Database"}, "ground_state": {"method": "r²SCAN", "program": "our DFT code", "energy_above_hull_meV_per_atom": 21, "magnetic_order": "none"}, "notes_on_the_results": {"notes": ["VASP then ran HSE06 on two of the defect's structures and on the perfect cell, with the atoms held. Those are the states that were stable in r²SCAN or might become so, and the hybrid hasn't tested any other charge. The valence-band top is the perfect cell's highest level, moved by r²SCAN's step from its k-point to the true top, and the gap of 1.7 eV is HSE06's by our DFT code.", "As the Fermi level rises through the gap, the defect's charge goes from +1 to 0. (+1/0) is shallow: no deeper state of its electron was found, and a hydrogen-like model with a calculated band mass of 0.5 free-electron masses binds it by roughly 0.1 eV. No negative state was found to be stable in the gap.", "Counting from the valence-band top, the study from r²SCAN's energies, in the same gap, has (+1/0) shallow, about 0.1 eV from the conduction-band bottom by a hydrogen-like model.", "At a charge of +1, it has 2 O at 1.88 Å, where Cu had 2 O at 1.83 Å.", "At a charge of −1 the extra electrons spread widely from each of the search's usual starting structures that settled in PBEsol, whose conduction band lies too low. So two distorted starting structures were relaxed again at a k-point where that band lies 0.73 eV higher. None gave a settled structure with those electrons localised in the gap. A DX centre isn't ruled out."]}, "run_times": {"this_property": ["Our DFT code, r²SCAN single point (4 atoms, 196 k-points): 5 s on 4 vCPUs (AMD EPYC).", "Our DFT code, HSE06 single point with band energies (4 atoms, 256 k-points, bands at 2 k-points): 20 s on 16 vCPUs (AMD EPYC).", "Our DFT code, r²SCAN single point with band energies (4 atoms, 432 k-points, bands at 4 k-points): 5 s on 4 vCPUs (AMD EPYC).", "Our DFT code, r²SCAN DFPT Γ-point phonons, permittivity and Born charges with their ground state (4 atoms, 500 k-points, further k-points of its own for the field's response): 23 s on 16 vCPUs (AMD EPYC).", "pydefect, finite-size charge corrections, 6 runs: 2 s each on 4 vCPUs (AMD EPYC), summing to 12 s.", "Its runs, timed or not, include those on the perfect crystal, and the semilocal search for the defect's structures."]}}